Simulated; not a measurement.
{"reaction": "VO(OiPr)3 → VO(OiPr)2 + OiPr", "what": "Loss of OiPr from triisopropoxooxovanadium as a radical, in the gas", "ligands": {"OiPr": "isopropoxo"}, "about": "Each species is calculated as one uncharged molecule in vacuum, in its lowest form found, whatever its form in a real solid, liquid or vapour. Molecules are chosen to fill series, and some have never been made.", "series": ["Loss of OiPr from MO(OiPr)3 as a radical, in the gas", "Loss of X from V(O)X3 as a radical, in the gas"], "method": {"program": "The DFT code, in Gaussian basis sets, with all electrons and scalar relativity (X2C).", "structures": "Shapes, conformers and spins were searched with the learned potential OrbMol-v2. The lowest few of each spin were then relaxed in PBE0-D3(BJ), which also gave the harmonic vibrations. That used x2c-TZVPPall on C and H, and the energies' basis on other atoms.", "energies": "Single points on those structures, each with a search for lower electronic states, in x2c-TZVPPall (quadruple zeta from K on) with added diffuse functions, and with no counterpoise correction. Open shells are unrestricted, and so is a singlet where that lowers it. Each species has the spin that is lowest in ωB97M-V, which is the main method. ωB97M(2) is a double hybrid. Its second-order term can fail badly for a partly filled d shell, above all in the first row.", "CCSD(T)": "On restricted Hartree–Fock orbitals, in x2c-TZVPPall, plus MP2's change on going to x2c-QZVPPall with added diffuse functions. Hf to Hg instead have cc-pwCVTZ-PP and cc-pwCVQZ-PP, with core potentials. The valence is correlated, with any shells just under it, and the rest is frozen. It isn't extrapolated to a complete basis.", "thermal_terms": "An ideal gas at 1 bar, of rigid rotors with PBE0-D3(BJ)'s unscaled harmonic vibrations. The entropy of modes under about 100 cm⁻¹ is damped by Grimme's formula. Only one conformer counts, so entropies and free energies of floppy molecules are rough. All the methods share these terms, and the spin–orbit shift.", "charges_and_bond_orders": "Intrinsic charges and spin populations come from the DFT code's own form of intrinsic atomic orbitals, and bond orders are Wiberg–Mayer indices in similar orbitals.", "spin_orbit_coupling": "Only degenerate radicals' first-order lowering is counted, from their PBE0 orbitals, or for a free atom from the DFT code's built-in PBE atom."}, "check_against_measurements": "This reaction counts as unchecked, as the check had too few cases like it. On 30 measured transition metals' bond enthalpies (nearly all to F, Cl or methyl, and none of them to Zr or Hf), ωB97M-V is off by a mean of 18 kJ/mol (4.8%), and passes the marks that were set beforehand.", "check_of_the_search": "Of 139 random reactions that were searched again, with 2.5 times the effort and other random starts, 0 of 263 species and 2 of 32 saddles came out over 4 kJ/mol lower. The largest fall in a barrier was 41 kJ/mol (13%). The reaction enthalpies moved by a mean of 0.1 kJ/mol (0.04%). That leaves out 1 whose repeat hadn't ended.", "doubts": ["Some of these results are doubtful; see the notes after them."], "products_less_reactants": {"enthalpy_at_298_K_kJ_per_mol": {"ωB97M-V": 344.9, "PBE0-D3(BJ)": 348.3, "r²SCAN-D4": 380.9, "ωB97M(2)": 390.8, "CCSD(T)": 385.6}, "agreement": "The 5 values agree on its sign. They span 46 kJ/mol, or 13% of ωB97M-V's.", "its_parts_kJ_per_mol": {"ωB97M-V electronic energy": 356.6, "spin–orbit shift": 0.0, "PBE0-D3(BJ) zero-point energy": -14.2, "heating to 298 K": 2.5}, "PBE0-D3(BJ)_entropy_at_298_K_J_per_mol_K": 229, "ωB97M-V_Gibbs_energy_at_1_bar_kJ_per_mol": {"298 K": 277, "500 K": 229, "700 K": 182}, "D3(BJ)_dispersion's_part_of_PBE0's_value_kJ_per_mol": 22.7}, "the_broken_bond_in_PBE0-D3(BJ)": {"ligand": "OiPr", "distances_Å": {"V–O": 1.754}, "bond_order": 0.95, "relaxed_force_constant_N_per_m": 400, "ligand's_intrinsic_charge_e": -0.31, "ligand's_Bader_charge_e": -0.49, "electronic_energy_to_part_the_unrelaxed_fragments_kJ_per_mol": 390, "their_relaxation_afterwards_kJ_per_mol": {"the rest": -25, "the ligand": -5}}, "ceilings_on_the_rate": {"method": "A rough ceiling, as no path was searched: the equilibrium constant, times the rate at which the two products would rejoin if every collision of hard spheres 5 Å across did so, and at most kT/h. A barrier to rejoining, a change of spin or the need to line up makes the real rate lower, perhaps by powers of ten. It's the forward rate alone, in the high-pressure limit, so a small molecule at a reactor's pressure can be far slower, and a surface far faster. The rates aren't checked against measurements, and an error of 10 kJ/mol changes one 8-fold at 300 °C. The methods share their entropies, whose error can be tenfold too, and isn't in the spread.", "200 °C": {"log10_of_the_rate_per_s": {"ωB97M-V": -16.2, "PBE0-D3(BJ)": -16.6, "r²SCAN-D4": -20.2, "ωB97M(2)": -21.3, "CCSD(T)": -20.7}, "spread_across_methods_in_powers_of_ten": 5.1, "in_ωB97M-V": {"set_by": "the products' parting", "ΔH_kJ_per_mol": 344, "log10_of_the_prefactor_of_exp(−ΔH/RT)_per_s": 21.7}}, "300 °C": {"log10_of_the_rate_per_s": {"ωB97M-V": -9.6, "PBE0-D3(BJ)": -9.9, "r²SCAN-D4": -12.9, "ωB97M(2)": -13.8, "CCSD(T)": -13.3}, "spread_across_methods_in_powers_of_ten": 4.2, "in_ωB97M-V": {"set_by": "the products' parting", "ΔH_kJ_per_mol": 343, "log10_of_the_prefactor_of_exp(−ΔH/RT)_per_s": 21.6}}, "400 °C": {"log10_of_the_rate_per_s": {"ωB97M-V": -5.0, "PBE0-D3(BJ)": -5.2, "r²SCAN-D4": -7.7, "ωB97M(2)": -8.5, "CCSD(T)": -8.1}, "spread_across_methods_in_powers_of_ten": 3.6, "in_ωB97M-V": {"set_by": "the products' parting", "ΔH_kJ_per_mol": 341, "log10_of_the_prefactor_of_exp(−ΔH/RT)_per_s": 21.5}}}, "species": [{"species": "VO(OiPr)3", "name": "triisopropoxooxovanadium", "formula": "C9H21O4V", "spin": "singlet", "starts_relaxed": {"by the learned potential": 64, "by DFT, until clearly higher": 2}, "in_PBE0-D3(BJ)": {"bonds_to_the_centre": [{"ligand": "O", "count": 1, "distances_Å": {"V–O": 1.569}, "bond_order": 1.98, "relaxed_force_constant_N_per_m": 841, "ligand's_intrinsic_charge_e": -0.55}, {"ligand": "OiPr", "count": 3, "distances_Å": {"V–O": 1.753}, "bond_order": 0.95, "relaxed_force_constant_N_per_m": 401, "ligand's_intrinsic_charge_e": -0.31}], "angles_degrees": {"O–V–O": [109, 110]}, "centre's_charge_e": {"intrinsic": 1.49, "Bader": 2.28}, "dipole_moment_D": 0.71, "highest_filled_level_eV": -7.71, "orbital_gap_eV": 6.17, "zero_point_energy_kJ_per_mol": 786.3, "entropy_at_298_K_J_per_mol_K": 569, "strongest_harmonic_infrared_bands_[cm⁻¹,km/mol]": [[659, 259], [868, 134], [1014, 583], [1155, 688], [3135, 249]], "atoms_Å": "V 0.000 0.000 0.000; O -0.660 0.439 -1.354; C 1.463 -2.084 -2.370; C 2.257 -1.144 -1.485; C 2.686 0.115 -2.212; O 1.518 -0.816 -0.323; H 0.571 -1.581 -2.749; H 1.156 -2.968 -1.811; H 2.067 -2.404 -3.221; H 3.148 -1.666 -1.118; H 1.812 0.649 -2.590; H 3.237 0.775 -1.541; H 3.330 -0.135 -3.057; C -3.397 -0.552 0.503; C -2.353 -1.646 0.599; C -2.311 -2.519 -0.639; O -1.076 -1.090 0.853; H -4.393 -0.986 0.393; H -3.200 0.083 -0.363; H -3.387 0.067 1.401; H -2.571 -2.273 1.472; H -3.272 -3.017 -0.787; H -1.538 -3.282 -0.543; H -2.098 -1.913 -1.521; C -1.407 3.092 0.751; C 0.077 2.804 0.858; C 0.862 3.354 -0.315; O 0.301 1.413 0.995; H -1.942 2.666 1.601; H -1.585 4.168 0.733; H -1.809 2.660 -0.168; H 0.461 3.247 1.785; H 1.921 3.115 -0.213; H 0.494 2.925 -1.249; H 0.756 4.439 -0.368"}}, {"species": "VO(OiPr)2", "name": "diisopropoxooxovanadium", "formula": "C6H14O3V", "spin": "doublet", "⟨S²⟩_in_ωB97M-V": 0.758, "starts_relaxed": {"by the learned potential": 32, "by DFT, until clearly higher": 3}, "in_PBE0-D3(BJ)": {"bonds_to_the_centre": [{"ligand": "O", "count": 1, "distances_Å": {"V–O": 1.579}, "bond_order": 1.98, "relaxed_force_constant_N_per_m": 813, "ligand's_intrinsic_charge_e": -0.6}, {"ligand": "OiPr", "count": 2, "distances_Å": {"V–O": 1.763}, "bond_order": 0.93, "relaxed_force_constant_N_per_m": 393, "ligand's_intrinsic_charge_e": -0.37}], "angles_degrees": {"O–V–O": [119, 121]}, "centre's_charge_e": {"intrinsic": 1.35, "Bader": 1.98}, "centre's_intrinsic_spin_population": 1.13, "dipole_moment_D": 1.32, "highest_filled_level_eV": -6.7, "orbital_gap_eV": 4.74, "zero_point_energy_kJ_per_mol": 524.2, "entropy_at_298_K_J_per_mol_K": 498, "strongest_harmonic_infrared_bands_[cm⁻¹,km/mol]": [[654, 103], [1034, 331], [1072, 201], [1170, 644], [3131, 95]], "atoms_Å": "V 0.000 0.000 0.000; O -1.492 0.042 -0.516; C -1.062 1.198 3.225; C -0.040 1.888 2.345; C -0.611 3.105 1.646; O 0.463 0.976 1.392; H -1.411 1.873 4.009; H -0.629 0.315 3.698; H -1.923 0.888 2.627; H 0.814 2.196 2.961; H -1.463 2.816 1.025; H -0.950 3.842 2.376; H 0.142 3.572 1.009; C 0.380 -3.128 -1.684; C 1.305 -1.946 -1.890; C 1.049 -1.237 -3.205; O 1.167 -1.034 -0.821; H 0.523 -3.868 -2.473; H 0.576 -3.606 -0.724; H -0.662 -2.797 -1.704; H 2.344 -2.294 -1.866; H 0.016 -0.884 -3.247; H 1.216 -1.916 -4.044; H 1.716 -0.382 -3.317"}}, {"species": "OiPr", "name": "isopropoxyl radical", "formula": "C3H7O", "smiles": "CC(C)[O]", "spin": "doublet", "⟨S²⟩_in_ωB97M-V": 0.754}], "notes_on_the_results": {"doubts": ["ωB97M-V's reaction energy is 41 kJ/mol below CCSD(T)'s 397 (both electronic), so the main value is unsure."]}, "run_times": ["search over shapes, conformers and spins, with the learned potential OrbMol-v2, 3 runs (11 to 35 atoms): 14 to 476 s each on 4 vCPUs (AMD EPYC).", "PBE0-D3(BJ) relaxations and vibrations, in the DFT code (35 atoms): 840 s on 16 vCPUs (AMD EPYC).", "single points in four functionals, with PBE0's charges and bond orders, in the DFT code (35 atoms): 230 s on 16 vCPUs (AMD EPYC).", "PBE0-D3(BJ) relaxations and vibrations, in the DFT code (24 atoms): 994 s on 8 vCPUs (AMD EPYC).", "single points in four functionals, with PBE0's charges and bond orders, in the DFT code (24 atoms): 307 s on 8 vCPUs (AMD EPYC).", "PBE0-D3(BJ) relaxations and vibrations, in the DFT code (11 atoms): 35 s on 4 vCPUs (AMD EPYC).", "single points in four functionals, with PBE0's charges and bond orders, in the DFT code (11 atoms): 49 s on 4 vCPUs (AMD EPYC).", "CCSD(T) in a triple-zeta basis, and MP2 in a quadruple-zeta one, in the DFT code, 2 runs (24 to 35 atoms): 81 to 115 s each on one H200.", "CCSD(T) in a triple-zeta basis, and MP2 in a quadruple-zeta one, in the DFT code (11 atoms): 95 s on 8 vCPUs (AMD EPYC).", "PBE0-D3(BJ) single points of the two unrelaxed fragments, in the DFT code (24 atoms): 24 s on 8 vCPUs (AMD EPYC)."]}